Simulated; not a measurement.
{"formula": "Ti13S24", "space_group": "P-1", "property": "band gap", "method": {"name": "HSE06, without phonons or spin–orbit coupling", "program": "dft", "known_error": "In our tests HSE06 closed several narrow gaps, of up to 0.3 eV, and an optical one of 0.75 eV. A zero can also be false where the real crystal has a lower symmetry."}, "notes": ["The calculation keeps the crystal's symmetry, so it could miss a gap that needs orbitals or charges to order, or atoms to pair."], "structure": {"cell": {"a": 9.003, "b": 9.011, "c": 10.272, "alpha": 67.66, "beta": 67.59, "gamma": 82.44}, "sites": [["Ti", "1a", 0, 0, 0], ["Ti", "1c", 0, 0.5, 0], ["Ti", "1d", 0.5, 0, 0], ["Ti", "2i", 0.0046, 0.5016, 0.6599], ["Ti", "2i", 0.2456, 0.2594, 0.1679], ["Ti", "2i", 0.2492, 0.2555, 0.4963], ["Ti", "2i", 0.253, 0.2503, 0.8319], ["Ti", "2i", 0.4898, 0.0057, 0.333], ["S", "2i", 0.0383, 0.701, 0.7533], ["S", "2i", 0.039, 0.7043, 0.4187], ["S", "2i", 0.0421, 0.7084, 0.0834], ["S", "2i", 0.2079, 0.0415, 0.0841], ["S", "2i", 0.2083, 0.0414, 0.7502], ["S", "2i", 0.21, 0.0488, 0.4133], ["S", "2i", 0.2861, 0.4566, 0.2533], ["S", "2i", 0.287, 0.4542, 0.9191], ["S", "2i", 0.2888, 0.454, 0.5858], ["S", "2i", 0.4632, 0.7971, 0.2468], ["S", "2i", 0.4668, 0.7967, 0.9134], ["S", "2i", 0.4675, 0.7983, 0.5767]], "relaxed_in": "r²SCAN", "starting_structure": "a calculated one from the Materials Project"}, "values": {"band_gap_eV": 0.0}, "ground_state": {"method": "r²SCAN", "program": "dft", "energy_above_hull_meV_per_atom": 0, "band_gap_eV": 0.0, "magnetic_order": "none"}, "run_times": {"this_property": ["HSE06 single point with band energies (37 atoms, 12 k-points, bands at 12 k-points): 12 min on 32 vCPUs (AMD EPYC).", "HSE06 single point (37 atoms, 12 k-points): 4.8 min on 32 vCPUs (AMD EPYC).", "Together these used 8.7 vCPU-hours."]}}